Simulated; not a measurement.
{"subject": "A step of wet etching: the Si–F bond of Si(OSiH₃)₃–F, attacked in water by NH₃, with 3 further water molecules", "context": "The cluster is a free molecule that stands for one site of fluorinated SiO₂, with no lattice to hold it. The etchant is met in ammonia and the SC-1 clean. Clusters and etchants are crossed systematically, so this needn't be a workable etch, and one step's rate isn't a film's etch rate.", "cluster_smiles": "[SiH3]O[Si:1](O[SiH3])(O[SiH3])[F:2]", "etchant_smiles": "[NH3:3]", "numbered_atoms": "1 is the centre, 2 leaves it, and 3 or an atom like it attacks. Protons on N, O, S and halogens are free to move, so the names are of the starting forms.", "total_charge": 0, "method": {"search": "A learned potential (OrbMol-v2), with a correction for the solvent that we fitted to DFT, searched at random for the complexes, intermediates and saddles, with protons passing directly or by way of the other molecules. It kept only paths on which the named etchant breaks the named bond, though a water may bind the centre too, and which leave the cluster's other bonds whole. So an attack by another of the molecules, on another bond or on a capping group may be faster. Most of that search ran on a quicker network that we taught to copy the potential, which then refined the lowest. All structures are closed shells, so no path by way of radicals, or of the solid's own electrons and holes, was searched.", "structures_and_vibrations": "B3LYP-D4 in PySCF, in a C-PCM continuum of water with SMD's radii (but at least 2 Å for metals), then converged the lowest candidates, followed each saddle downhill to both its ends by relaxations in short steps, and gave the vibrations, by differences of its forces. Its basis is def2-SVP on H to F, and def2-TZVP on heavier atoms without the main groups' f functions, with diffuse functions on N, chalcogens and halogens. Every structure, vibration and energy here is from DFT or beyond. ", "energies": "Final energies are single points by PySCF, in the def2-TZVPD basis with density fitting, in SMD's continuum of water at 25 °C, with SMD18's radii for Br and I and at least 2 Å for each metal. Elements past Kr have def2's scalar-relativistic core potentials, and there is no other relativity, no spin–orbit coupling and no counterpoise correction. The second continuum is C-PCM, with 1.2 times the van der Waals radii (1.32 Å for H, and at least 2.4 Å for metals) and no surface tensions. The values in a vacuum are on the same structures. There most ions with two or more negative charges don't bind their last electrons, which only the basis holds in. CCSD(T) is a composite estimate of its basis limit in a vacuum, with ωB97M-V's solvation energy added: Hartree–Fock in quadruple zeta, MP2's correlation extrapolated from triple and quadruple zeta (both by PySCF), and Psi4's DLPNO-CCSD(T) less its local MP2 in triple zeta, with its normal cut-offs, but for a tight one on pairs and looser ones on triples. The bases are jun-cc-pV(n+d)Z for H, B to F and Al to Cl, cc-pwCVnZ for the d block, and aug-cc-pwCVnZ less its highest diffuse shell for the heavier p block, with core potentials from Cu on. The d block's outer cores and the heavier p block's d shells are correlated, and other cores are frozen. On 14 small reactions of ours, the local approximation was 0.014 eV (0.6% of their mean size) from canonical CCSD(T) on average, and at most 0.04 eV (3%), and bound every complex a little too weakly.", "charges_and_bond_orders": "Charges, Wiberg's bond orders (both in intrinsic atomic orbitals) and frontier levels are ωB97M-V's in SMD. Atoms are numbered by their lines in that point's own structure, and angles are in degrees.", "free_energies": "A free energy adds to each method's energy the zero-point and thermal terms of a rigid rotor and harmonic oscillator, with Grimme's free-rotor entropy for soft modes, at 1 mol/L. Each state is the lowest arrangement that was found for it, with no symmetry number or entropy of conformers, so values are for one bond. Changes of conformer and of hydrogen bonds, the moves of protons away from an intermediate's centre or within the reactants' and products' complexes, and a metal's uptake of water are all taken to be fast.", "barriers_and_rates": "The barrier is the largest rise in free energy along the path, from the separate reactants, their complex, or any intermediate that is reached before that rise's top. B3LYP-D4, with estimated thermal terms, judges which minima off the path are so reached. But where such a minimum seemed deep enough to raise the barrier, and its way in lay within about 30 kJ/mol of that top, ωB97M-V at 25 °C settles it for all methods. Every method's barrier is along the path that is lowest by ωB97M-V, which needn't be its own lowest. Rates are Eyring's, with no tunnelling or recrossing. The continuum is that of pure water at 25 °C at every temperature, which is a rough stand-in for a hot or concentrated bath, and its own entropy is counted in the energy. Bringing molecules together costs a gas's entropy here, so a barrier from the separate reactants probably grows too fast with temperature, by roughly 15 kJ/mol in 100 K, and these rates give no reliable activation energy."}, "known_errors": "These calculations missed their check against measurements, in every method. On 31 measured rates of molecules in water, ωB97M-V's barriers are 13 kJ/mol (17%) off on average, which is over a hundredfold in rate. It orders 49 of 53 clearly different pairs of molecules' rates rightly, but its differences are about as far off as the measured ones are large. Against 19 etch rates of Si, Ge and their compounds, each taken as one site's barrier, it's 27 kJ/mol (30%) off, and orders only 16 of 21 clear pairs rightly, so it doesn't predict selectivities. Its 22 activation energies are 30 kJ/mol (51%) too low on average. No molecule tested an oxidation, fluoride's attack on Si, or any bond of Si or Ge but Si–O, and nothing tested HfO₂, ZrO₂, a low-k film or any III–V compound but AlN. In our own tests, three new searches in place of the one, with an earlier and less thorough way of following them up, moved 102 barriers by 4 kJ/mol (6%) on average, 13 of them by over 10, and by at most 26. Converging and vibrating the structures again in a triple-zeta basis on every atom moved 21 smaller cases' barriers by 1.2 kJ/mol (1.4%) on average, and by at most 4. The forces leave out the grid's response. Adding it, on a finer grid, moved 34 structures' free energies by 0.3 kJ/mol on average (0.4% of a typical barrier), and by at most 3.", "separate_reactants": {"about": "The zero of every level is the cluster alone at 1 mol/L, and the etchant together with its waters at 1 mol/L, each in the continuum.", "cluster": {"centre": "Si2", "centre's_charge": 2.02, "centre's_neighbours": [{"atoms": "Si2–F1", "group": "F, which leaves", "length_ang": 1.605, "bond_order": 0.63, "charge": -0.58, "hydrogen_bonds_accepted": 0}, {"atoms": "Si2–O3", "group": "O(Si)", "length_ang": 1.606, "bond_order": 0.75, "charge": -1.02, "hydrogen_bonds_accepted": 0, "angle_from_the_leaving_atom": 107}, {"atoms": "Si2–O5", "group": "O(Si)", "length_ang": 1.606, "bond_order": 0.75, "charge": -1.02, "hydrogen_bonds_accepted": 0, "angle_from_the_leaving_atom": 107}, {"atoms": "Si2–O7", "group": "O(Si)", "length_ang": 1.605, "bond_order": 0.75, "charge": -1.02, "hydrogen_bonds_accepted": 0, "angle_from_the_leaving_atom": 107}], "highest_filled_eV": -11.24, "lowest_empty_eV": 0.705}, "etchant_with_its_waters": {"molecules": "NH₃ + 3 H₂O", "highest_filled_eV": -10.594, "imaginary_modes_counted_as_real_per_cm": ["14i"]}}, "mechanism": "associative: the centre takes a new group, and the bond breaks afterwards", "lowest_path_found": [{"point": "the reactants' complex", "molecules": "Si₄H₉O₃F + NH₃ + 3 H₂O", "free_energy_at_25_C_kJ_per_mol": {"ωB97M-V": 34.2, "PBE0-D3(BJ)": 38.8, "r²SCAN-D4": 33.7, "LC-ωPBE-D3(BJ)": 36.1, "ωB97M-V in C-PCM": 34.3}, "energy_without_thermal_terms_by_ωB97M-V_kJ_per_mol": -33.5, "centre": "Si3", "centre's_charge": 2.0, "centre's_neighbours": [{"atoms": "Si3–F8", "group": "F, which leaves", "length_ang": 1.613, "bond_order": 0.62, "charge": -0.59, "hydrogen_bonds_accepted": 0}, {"atoms": "Si3–O2", "group": "O(Si)", "length_ang": 1.602, "bond_order": 0.75, "charge": -1.01, "hydrogen_bonds_accepted": 0, "angle_from_the_leaving_atom": 106}, {"atoms": "Si3–O4", "group": "O(Si)", "length_ang": 1.608, "bond_order": 0.75, "charge": -1.01, "hydrogen_bonds_accepted": 0, "angle_from_the_leaving_atom": 105}, {"atoms": "Si3–O6", "group": "O(Si)", "length_ang": 1.607, "bond_order": 0.75, "charge": -1.01, "hydrogen_bonds_accepted": 0, "angle_from_the_leaving_atom": 105}]}, {"point": "saddle 1", "what": "Between the two ends of its descents, Si3–N9 forms.", "unstable_mode_per_cm": "176i", "that_mode_mostly_changes": ["Si3–N9"], "free_energy_at_25_C_kJ_per_mol": {"ωB97M-V": 55.0, "PBE0-D3(BJ)": 62.2, "r²SCAN-D4": 58.3, "LC-ωPBE-D3(BJ)": 58.2, "ωB97M-V in C-PCM": 59.4}, "energy_without_thermal_terms_by_ωB97M-V_kJ_per_mol": -13.7, "centre": "Si3", "centre's_charge": 1.95, "centre's_neighbours": [{"atoms": "Si3–F8", "group": "F, which leaves", "length_ang": 1.661, "bond_order": 0.54, "charge": -0.6, "hydrogen_bonds_accepted": 1}, {"atoms": "Si3–O2", "group": "O(Si)", "length_ang": 1.617, "bond_order": 0.73, "charge": -1.01, "hydrogen_bonds_accepted": 0, "angle_from_the_leaving_atom": 97}, {"atoms": "Si3–O4", "group": "O(Si)", "length_ang": 1.62, "bond_order": 0.74, "charge": -1.01, "hydrogen_bonds_accepted": 0, "angle_from_the_leaving_atom": 98}, {"atoms": "Si3–O6", "group": "O(Si)", "length_ang": 1.61, "bond_order": 0.74, "charge": -1.01, "hydrogen_bonds_accepted": 0, "angle_from_the_leaving_atom": 97}, {"atoms": "Si3–N9", "group": "NH₃", "length_ang": 2.504, "bond_order": 0.19, "charge": -0.82, "hydrogen_bonds_accepted": 0, "angle_from_the_leaving_atom": 177}]}, {"point": "intermediate 1", "what": "an adduct", "molecules": "Si₄H₁₂NO₃F + 3 H₂O", "free_energy_at_25_C_kJ_per_mol": {"ωB97M-V": 27.9, "PBE0-D3(BJ)": 30.8, "r²SCAN-D4": 27.7, "LC-ωPBE-D3(BJ)": 26.7, "ωB97M-V in C-PCM": 34.5}, "energy_without_thermal_terms_by_ωB97M-V_kJ_per_mol": -53.2, "centre": "Si3", "centre's_charge": 1.89, "centre's_neighbours": [{"atoms": "Si3–F8", "group": "F, which leaves", "length_ang": 1.731, "bond_order": 0.48, "charge": -0.61, "hydrogen_bonds_accepted": 0}, {"atoms": "Si3–O2", "group": "O(Si)", "length_ang": 1.657, "bond_order": 0.69, "charge": -1.02, "hydrogen_bonds_accepted": 0, "angle_from_the_leaving_atom": 92}, {"atoms": "Si3–O4", "group": "O(Si)", "length_ang": 1.672, "bond_order": 0.66, "charge": -1.0, "hydrogen_bonds_accepted": 1, "angle_from_the_leaving_atom": 91}, {"atoms": "Si3–O6", "group": "O(Si)", "length_ang": 1.654, "bond_order": 0.7, "charge": -1.02, "hydrogen_bonds_accepted": 0, "angle_from_the_leaving_atom": 92}, {"atoms": "Si3–N9", "group": "NH₃", "length_ang": 1.929, "bond_order": 0.46, "charge": -0.77, "hydrogen_bonds_accepted": 0, "angle_from_the_leaving_atom": 179}]}, {"point": "saddle 2", "what": "Between the two ends of its descents, Si3–F8 breaks.", "unstable_mode_per_cm": "120i", "that_mode_mostly_changes": ["Si3–F8"], "free_energy_at_25_C_kJ_per_mol": {"ωB97M-V": 88.9, "PBE0-D3(BJ)": 91.6, "r²SCAN-D4": 86.4, "LC-ωPBE-D3(BJ)": 89.2, "ωB97M-V in C-PCM": 99.5}, "energy_without_thermal_terms_by_ωB97M-V_kJ_per_mol": 6.3, "centre": "Si3", "centre's_charge": 1.91, "centre's_neighbours": [{"atoms": "Si3–F8", "group": "F, which leaves", "length_ang": 2.36, "bond_order": 0.15, "charge": -0.67, "hydrogen_bonds_accepted": 2}, {"atoms": "Si3–O2", "group": "O(Si)", "length_ang": 1.644, "bond_order": 0.69, "charge": -1.02, "hydrogen_bonds_accepted": 0, "angle_from_the_leaving_atom": 174}, {"atoms": "Si3–O4", "group": "O(Si)", "length_ang": 1.615, "bond_order": 0.76, "charge": -1.0, "hydrogen_bonds_accepted": 0, "angle_from_the_leaving_atom": 80}, {"atoms": "Si3–O6", "group": "O(Si)", "length_ang": 1.613, "bond_order": 0.77, "charge": -1.0, "hydrogen_bonds_accepted": 0, "angle_from_the_leaving_atom": 80}, {"atoms": "Si3–N9", "group": "NH₃", "length_ang": 1.814, "bond_order": 0.58, "charge": -0.8, "hydrogen_bonds_accepted": 0, "angle_from_the_leaving_atom": 76}]}, {"point": "the products' complex", "molecules": "Si₄H₁₃NO₄ + HF + 2 H₂O", "free_energy_at_25_C_kJ_per_mol": {"ωB97M-V": 66.4, "PBE0-D3(BJ)": 63.5, "r²SCAN-D4": 62.8, "LC-ωPBE-D3(BJ)": 60.1, "ωB97M-V in C-PCM": 68.8}, "energy_without_thermal_terms_by_ωB97M-V_kJ_per_mol": -14.0, "centre": "Si3", "centre's_charge": 1.86, "centre's_neighbours": [{"atoms": "Si3–F8", "group": "FH, which leaves", "length_ang": 3.819, "bond_order": 0, "charge": -0.59, "hydrogen_bonds_accepted": 0}, {"atoms": "Si3–O2", "group": "O(Si)", "length_ang": 1.654, "bond_order": 0.67, "charge": -1.01, "hydrogen_bonds_accepted": 0}, {"atoms": "Si3–O4", "group": "O(Si)", "length_ang": 1.661, "bond_order": 0.68, "charge": -1.02, "hydrogen_bonds_accepted": 0}, {"atoms": "Si3–O6", "group": "O(Si)", "length_ang": 1.743, "bond_order": 0.56, "charge": -1.0, "hydrogen_bonds_accepted": 1}, {"atoms": "Si3–N9", "group": "NH₃", "length_ang": 1.995, "bond_order": 0.42, "charge": -0.76, "hydrogen_bonds_accepted": 0}, {"atoms": "Si3–O12", "group": "OH", "length_ang": 1.675, "bond_order": 0.69, "charge": -0.84, "hydrogen_bonds_accepted": 1}]}], "barrier": {"at_25_C_kJ_per_mol": {"ωB97M-V": 88.9, "PBE0-D3(BJ)": 91.6, "r²SCAN-D4": 86.4, "LC-ωPBE-D3(BJ)": 89.2, "ωB97M-V in C-PCM": 99.5}, "range_over_the_methods_kJ_per_mol": 13.1, "that_range_as_percent_of_ωB97M-V's_barrier": 15, "by_ωB97M-V_it_runs": "from the separate reactants to saddle 2", "its_parts_by_ωB97M-V_kJ_per_mol": {"energy_in_a_vacuum": 7.2, "the_continuum": -0.9, "zero_point_energy": 17.0, "thermal_enthalpy": -6.5, "minus_T_times_entropy": 72.1}, "the_same_rise_by_the_structures'_B3LYP-D4_kJ_per_mol": 90.5}, "rates": [{"celsius": 25, "barrier_by_ωB97M-V_kJ_per_mol": 88.9, "log10_of_the_rate_per_second_with_1_mol_per_L_of_etchant": {"ωB97M-V": -2.8, "PBE0-D3(BJ)": -3.3, "r²SCAN-D4": -2.3, "LC-ωPBE-D3(BJ)": -2.8, "ωB97M-V in C-PCM": -4.6}, "log10_of_the_dilute_rate_constant_from_the_separate_reactants_by_ωB97M-V_L_per_mol_s": -2.8}, {"celsius": 80, "barrier_by_ωB97M-V_kJ_per_mol": 101.3, "log10_of_the_rate_per_second_with_1_mol_per_L_of_etchant": {"ωB97M-V": -2.1, "PBE0-D3(BJ)": -2.5, "r²SCAN-D4": -1.8, "LC-ωPBE-D3(BJ)": -2.2, "ωB97M-V in C-PCM": -3.7}}], "other_minima": [{"point": "intermediate 2", "what": "an adduct", "molecules": "Si₄H₁₀O₄F⁻ + NH₄⁺ + 2 H₂O", "free_energy_at_25_C_kJ_per_mol": {"ωB97M-V": 12.2, "PBE0-D3(BJ)": 15.1, "r²SCAN-D4": 6.8, "LC-ωPBE-D3(BJ)": 11.5, "ωB97M-V in C-PCM": 14.6}, "energy_without_thermal_terms_by_ωB97M-V_kJ_per_mol": -73.3, "centre": "Si3", "centre's_charge": 1.89, "centre's_neighbours": [{"atoms": "Si3–F8", "group": "F, which leaves", "length_ang": 1.77, "bond_order": 0.45, "charge": -0.64, "hydrogen_bonds_accepted": 0}, {"atoms": "Si3–O2", "group": "O(Si)", "length_ang": 1.667, "bond_order": 0.67, "charge": -1.02, "hydrogen_bonds_accepted": 0, "angle_from_the_leaving_atom": 89}, {"atoms": "Si3–O4", "group": "O(Si)", "length_ang": 1.747, "bond_order": 0.54, "charge": -1.02, "hydrogen_bonds_accepted": 1, "angle_from_the_leaving_atom": 179}, {"atoms": "Si3–O6", "group": "O(Si)", "length_ang": 1.671, "bond_order": 0.67, "charge": -1.01, "hydrogen_bonds_accepted": 0, "angle_from_the_leaving_atom": 89}, {"atoms": "Si3–O10", "group": "OH", "length_ang": 1.687, "bond_order": 0.67, "charge": -0.87, "hydrogen_bonds_accepted": 1, "angle_from_the_leaving_atom": 88}]}], "net_reaction": {"about": "That bond's reaction with the neutral reagent, between separate molecules in the continuum with no explicit water, each at 1 mol/L but for water, which is pure. Against eight measured equilibria, ωB97M-V's net reactions are 28 kJ/mol (109%) too favourable for the four in which HF replaces a borate's OH, and 6 (47%) off on average for the rest. Against the NBS tables (Wagman et al., J. Phys. Chem. Ref. Data 11, Suppl. 2, 1982), ωB97M-V in SMD hydrates a lone HF 14 kJ/mol (43%) too weakly, and a water 4 kJ/mol (16%) too strongly, which by itself makes the side with HF too high.", "smiles": "F[Si](O[SiH3])(O[SiH3])O[SiH3] + N >> F + N[Si](O[SiH3])(O[SiH3])O[SiH3]", "free_energy_at_25_C_kJ_per_mol": {"ωB97M-V": 76.4, "PBE0-D3(BJ)": 72.3, "r²SCAN-D4": 81.4, "LC-ωPBE-D3(BJ)": 71.0, "CCSD(T)": 79.2, "ωB97M-V in C-PCM": 80.8}, "energy_without_thermal_terms_by_ωB97M-V_kJ_per_mol": 73.9}, "other_saddles_or_held_points": {"about": "These are the structures' own B3LYP-D4 energies, with no thermal terms, above the reactants' complex. None is on the paths above.", "list": [{"between": ["intermediate 1", "an adduct"], "is_a_saddle": true, "energy_kJ_per_mol": 24.4, "changing_bonds_ang": ["Si–O 2.94"]}, {"between": ["the reactants' complex", "intermediate 2"], "is_a_saddle": true, "energy_kJ_per_mol": 25.1, "changing_bonds_ang": ["Si–O 2.27", "O–H 1.02"]}, {"between": ["an adduct", "an adduct"], "is_a_saddle": true, "energy_kJ_per_mol": 39.4, "changing_bonds_ang": ["O–H 1.51", "O–H 1.17", "O–H 1.04", "O–H 1.26", "O–H 1.04", "O–H 1.50"]}, {"between": ["the products' complex", "an adduct"], "is_a_saddle": true, "energy_kJ_per_mol": 62.3, "changing_bonds_ang": ["Si–F 2.24", "F–H 1.15", "O–H 1.57", "O–H 1.20", "O–H 1.02"]}, {"between": ["the products' complex", "an adduct"], "is_a_saddle": true, "energy_kJ_per_mol": 66.3, "changing_bonds_ang": ["Si–F 2.18", "F–H 1.19", "O–H 1.16"]}, {"between": ["the products' complex", "an adduct"], "is_a_saddle": true, "energy_kJ_per_mol": 66.8, "changing_bonds_ang": ["Si–F 2.18", "F–H 1.20", "O–H 1.56", "O–H 1.02", "O–H 1.15"]}]}, "starts_in_the_search": 9046, "series": ["Si–F, with OH or OSiH₃ on the centre, in which what changes is the number of OSiH₃ groups on the centre", "Si(OSiH₃)₃–F with each etchant"], "structures_ang": {"the separate cluster": ["F -1.086 2.367 -0.563", "Si -0.433 0.937 -0.238", "O 0.934 1.213 0.558", "Si 2.558 0.988 0.772", "O -1.490 0.125 0.658", "Si -1.911 -0.629 2.069", "O -0.168 0.209 -1.644", "Si -0.313 -1.086 -2.662", "H 3.202 2.317 0.859", "H 2.765 0.236 2.030", "H 3.104 0.226 -0.376", "H -2.403 -1.984 1.737", "H -2.980 0.158 2.723", "H -0.724 -0.715 2.952", "H 1.004 -1.755 -2.765", "H -0.735 -0.583 -3.988", "H -1.322 -2.026 -2.122"], "the reactants' complex": ["Si -2.347 -0.746 -1.138", "O -1.035 -0.944 -0.168", "Si 0.379 -1.479 0.360", "O 1.206 -2.321 -0.731", "Si 1.839 -2.467 -2.250", "O 1.241 -0.330 1.080", "Si 2.437 0.806 0.992", "F 0.040 -2.537 1.530", "N -1.745 0.114 2.963", "O -0.694 2.457 -1.076", "O 1.047 0.509 -1.904", "O -1.168 2.405 1.591", "H -3.131 -2.004 -1.153", "H -1.916 -0.413 -2.514", "H -3.172 0.349 -0.582", "H 2.298 -3.871 -2.373", "H 2.995 -1.563 -2.425", "H 0.801 -2.202 -3.271", "H 3.006 0.925 2.355", "H 3.494 0.370 0.053", "H 1.883 2.112 0.580", "H -2.221 -0.582 2.385", "H -0.909 -0.340 3.339", "H -2.357 0.302 3.760", "H -1.552 2.519 -1.520", "H -0.899 2.401 -0.106", "H 1.814 0.971 -2.268", "H 0.422 1.224 -1.635", "H -1.361 1.546 2.089", "H -0.397 2.787 2.036"], "saddle 1": ["Si -0.389 0.244 2.803", "O -0.900 0.144 1.246", "Si -0.963 0.673 -0.281", "O -1.179 2.259 -0.532", "Si -0.521 3.768 -0.502", "O -0.219 -0.197 -1.414", "Si 0.792 -0.729 -2.583", "F -2.513 0.179 -0.615", "N 1.409 1.313 0.201", "O -0.004 -3.140 0.703", "O 2.296 -1.611 0.524", "O -2.282 -2.642 -0.798", "H 0.958 -0.355 2.941", "H -1.353 -0.500 3.645", "H -0.343 1.663 3.229", "H -0.009 4.083 0.853", "H 0.583 3.867 -1.486", "H -1.596 4.720 -0.863", "H 0.984 -2.188 -2.428", "H 0.183 -0.450 -3.906", "H 2.099 -0.037 -2.496", "H 1.893 1.732 -0.596", "H 1.850 0.399 0.359", "H 1.630 1.900 1.009", "H -0.289 -3.166 1.628", "H -0.822 -2.929 0.191", "H 2.835 -2.034 -0.160", "H 1.464 -2.141 0.553", "H -3.050 -3.123 -0.455", "H -2.540 -1.702 -0.772"], "intermediate 1": ["Si 2.870 -1.644 1.234", "O 1.294 -1.159 1.208", "Si 0.126 -1.018 0.042", "O -0.072 0.435 -0.760", "Si 0.881 1.174 -1.903", "O -0.938 -2.252 -0.247", "Si -0.985 -3.525 -1.296", "F 1.212 -1.583 -1.182", "N -1.060 -0.368 1.417", "O -2.518 1.830 -0.663", "O 0.163 2.130 2.337", "O -1.281 3.847 0.736", "H 3.711 -0.779 0.372", "H 3.332 -1.524 2.637", "H 3.004 -3.055 0.799", "H 0.384 2.565 -2.012", "H 0.756 0.509 -3.221", "H 2.296 1.186 -1.470", "H -2.248 -4.253 -1.029", "H 0.159 -4.442 -1.076", "H -0.982 -3.058 -2.703", "H -2.005 -0.173 1.075", "H -1.158 -1.048 2.176", "H -0.690 0.508 1.829", "H -1.716 1.274 -0.766", "H -2.814 2.017 -1.567", "H -0.295 2.784 1.754", "H 1.065 2.074 1.987", "H -0.726 4.352 0.122", "H -1.763 3.197 0.168"], "saddle 2": ["Si 1.463 3.653 0.516", "O 0.778 2.484 -0.420", "Si 0.524 0.860 -0.375", "O 1.001 0.466 1.117", "Si 1.438 -0.808 2.078", "O 1.342 0.313 -1.654", "Si 1.900 -1.088 -2.340", "F -0.087 -1.419 -0.329", "N -1.274 0.892 -0.617", "O -2.557 0.220 1.772", "O -1.999 -2.377 1.174", "O -1.973 -1.506 -2.154", "H 2.883 3.330 0.795", "H 1.381 4.928 -0.234", "H 0.730 3.784 1.799", "H 0.252 -1.489 2.637", "H 2.214 -0.214 3.192", "H 2.299 -1.762 1.348", "H 2.897 -0.654 -3.348", "H 2.572 -1.950 -1.345", "H 0.818 -1.817 -3.034", "H -1.616 0.182 -1.293", "H -1.586 1.814 -0.943", "H -1.787 0.696 0.286", "H -2.455 -0.759 1.655", "H -3.513 0.382 1.762", "H -1.615 -2.853 1.924", "H -1.222 -2.077 0.629", "H -1.602 -1.552 -3.047", "H -1.209 -1.677 -1.549"], "the products' complex": ["Si 3.192 0.353 1.219", "O 1.670 -0.090 0.824", "Si 0.031 0.082 0.689", "O -0.935 -1.046 1.433", "Si -1.463 -2.556 1.038", "O -0.035 -0.717 -0.859", "Si 1.191 -1.271 -1.804", "F -1.296 3.640 1.091", "N 0.021 1.004 2.458", "O -2.375 -0.527 -2.324", "O -1.106 1.881 -2.515", "O -0.603 1.514 0.096", "H 4.057 -0.849 1.181", "H 3.696 1.357 0.250", "H 3.223 0.941 2.583", "H -2.500 -2.512 -0.020", "H -2.057 -3.135 2.267", "H -0.342 -3.418 0.592", "H 1.943 -2.373 -1.154", "H 0.575 -1.790 -3.050", "H 2.146 -0.192 -2.163", "H 0.410 0.397 3.186", "H -0.931 1.236 2.758", "H 0.556 1.877 2.481", "H -2.344 -1.177 -3.042", "H -1.588 -0.724 -1.765", "H -1.010 2.769 0.703", "H -1.672 1.084 -2.650", "H -0.755 1.598 -0.886", "H -1.700 2.640 -2.619"], "intermediate 2": ["Si -0.449 -2.751 0.823", "O 0.140 -1.293 0.349", "Si 0.110 0.242 0.998", "O 0.785 0.901 -0.473", "Si 1.678 2.254 -0.706", "O 1.400 0.799 1.903", "Si 1.777 0.769 3.503", "F -0.613 -0.415 2.473", "N 0.522 -0.942 -2.530", "O -1.260 1.210 0.814", "O -2.272 -1.230 -2.518", "O -2.556 1.316 -1.567", "H -0.174 -3.698 -0.286", "H -1.915 -2.707 1.051", "H 0.223 -3.252 2.047", "H 1.613 2.586 -2.153", "H 3.106 2.057 -0.345", "H 1.152 3.408 0.069", "H 0.763 1.475 4.325", "H 1.937 -0.618 4.007", "H 3.074 1.475 3.649", "H 1.046 -1.798 -2.327", "H 0.834 -0.560 -3.428", "H -0.503 -1.157 -2.568", "H -1.910 1.088 1.521", "H -2.622 -1.835 -1.847", "H 0.680 -0.248 -1.758", "H -2.438 -0.320 -2.158", "H -2.074 1.921 -2.151", "H -2.053 1.325 -0.714"]}, "run_times": ["search by a learned potential (OrbMol-v2) plus a model of solvation (30 atoms): 1,081 s on 32 vCPUs (AMD EPYC).", "convergence of saddles, with the descents to their ends, by B3LYP-D4 in C-PCM water, in PySCF, 7 runs (30 atoms): 615 to 1,041 s each on 16 vCPUs (AMD EPYC, Intel Xeon).", "relaxation of the lowest candidates by B3LYP-D4 in C-PCM water, in PySCF, 4 runs (30 atoms): 342 to 571 s each on 16 vCPUs (AMD EPYC).", "vibrations by B3LYP-D4 in C-PCM water, in PySCF, 6 runs (30 atoms): 643 to 965 s each on 32 vCPUs (AMD EPYC, Intel Xeon).", "def2-TZVPD single points in PySCF, in four functionals in SMD water, and in ωB97M-V also in C-PCM and a vacuum, 8 runs (30 atoms): 567 to 652 s each on 8 vCPUs (AMD EPYC, Intel Xeon).", "search by a learned potential (OrbMol-v2) plus a model of solvation, 3 runs (13 to 19 atoms): 152 to 248 s each on 16 vCPUs (AMD EPYC).", "relaxation of the lowest candidates by B3LYP-D4 in C-PCM water, in PySCF, 2 runs (17 to 19 atoms): 210 to 213 s each on 8 vCPUs (AMD EPYC).", "vibrations by B3LYP-D4 in C-PCM water, in PySCF, 2 runs (17 to 19 atoms): 227 to 356 s each on 16 vCPUs (AMD EPYC).", "relaxation of the lowest candidates by B3LYP-D4 in C-PCM water, in PySCF, 3 runs (2 to 13 atoms): 12 to 99 s each on 4 vCPUs (AMD EPYC, Intel Xeon).", "vibrations by B3LYP-D4 in C-PCM water, in PySCF, 3 runs (2 to 13 atoms): 7 to 175 s each on 4 vCPUs (AMD EPYC).", "search by a learned potential (OrbMol-v2) plus a model of solvation, 2 runs (2 to 4 atoms): 11 to 14 s each on 4 vCPUs (AMD EPYC).", "def2-TZVPD single points in PySCF, in four functionals in SMD water, and in ωB97M-V also in C-PCM and a vacuum, 5 runs (2 to 19 atoms): 11 to 318 s each on 4 vCPUs (AMD EPYC)."]}